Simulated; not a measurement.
{"formula": "FrSb", "space_group": "P2_12_12_1", "property": "Mössbauer parameters", "of": {"nucleus": "121Sb"}, "method": {"name": "r²SCAN+rVV10", "program": "dft", "known_error": "In our tests its isomer shifts missed 16 measured ones by 0.5 mm/s on average, and its quadrupole couplings missed 83 measured ones of various elements, three of them Sb's, by 10% in the median."}, "notes": ["The parameters are for atoms at rest. Velocities are for the γ ray of 37.13 keV. The coupling is eQVzz, for the ground level's tabulated quadrupole moment Q of −543 mb (Stone, IAEA, INDC(NDS)-0833, 2021). A site's number counts its element's sites in the structure's order.", "The isomer shift is against InSb, from the density at the nucleus by a straight line that is fitted to the measured shifts of 16 sites. In our tests that line put InSb itself at +0.47 mm/s, and not at zero. How well it ranks similar crystals hasn't been tested.", "Spin–orbit coupling is left out, which can move the gradients at and beside Sb. In our tests it moved some heavy elements' by next to nothing, and Bi's in Bi₂Se₃ by over half.", "The remaining notes are on the crystal's structure and ground state.", "Nearly all the compounds of Fr from which the hull is built are copies of like elements' compounds, so a missing competing phase is likelier than usual.", "Without spin–orbit coupling, a narrow gap in r²SCAN+rVV10 of a compound of Sb, Te, Hg or Tl can be too wide as well as too narrow."], "structure": {"cell": {"a": 7.416, "b": 7.763, "c": 13.451}, "sites": [["Fr", "4a", 0.098, 0.11, 0.416], ["Fr", "4a", 0.1703, 0.3225, 0.7765], ["Sb", "4a", 0.0969, 0.568, 0.5264], ["Sb", "4a", 0.1727, 0.178, 0.1139]], "relaxed_in": "r²SCAN+rVV10", "starting_structure": "a guess, made by putting other elements into another crystal's structure, with its cell estimated from like compounds, by learned potentials and a fit to DFT's volumes"}, "values": {"sites": {"Sb1": {"isomer_shift_mm_per_s": -0.56, "quadrupole_coupling_mm_per_s": 18.68, "Vzz_1e21_V_per_m2": -42.6, "asymmetry": 0.53, "Vzz_axis": "at 87° to its shortest bond (to Sb)"}, "Sb2": {"isomer_shift_mm_per_s": -0.62, "quadrupole_coupling_mm_per_s": 17.92, "Vzz_1e21_V_per_m2": -40.9, "asymmetry": 0.44, "Vzz_axis": "at 84° to its shortest bond (to Sb)"}}, "mean_isomer_shift_mm_per_s": -0.59}, "ground_state": {"method": "r²SCAN+rVV10", "program": "dft", "energy_above_hull_meV_per_atom": 0, "magnetic_order": "none"}, "notes_on_the_results": {"notes": ["By Löwdin's projections, Sb1's valence shell holds 1.75 s and 3.88 p electrons, of which the p orbital along the axis of Vzz holds 1.69 electrons, and the two across it 1.09 each on average; Sb2's valence shell holds 1.76 s and 3.85 p electrons, of which the p orbital along the axis of Vzz holds 1.68 electrons, and the two across it 1.09 each on average. These counts move charge from anions to cations, so they compare only between sites with like neighbours, and to about 0.03 electron. In our tests such counts followed large changes of a gradient, but not always those of about 10%. In a few test crystals an s electron was worth about −19 mm/s of shift, and a p electron +1."]}, "run_times": {"this_property": ["r²SCAN+rVV10 single point with electric field gradients (16 atoms, 75 k-points): 41 s on 16 vCPUs (Intel Xeon).", "r²SCAN+rVV10 single point (16 atoms, 75 k-points): 61 s on 16 vCPUs (Intel Xeon).", "Together these used 27 vCPU-minutes."]}}